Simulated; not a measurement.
{"formula": "Ba2Pd4InBi3", "space_group": "P-4m2", "property": "electric field gradients and quadrupole couplings", "method": {"name": "r²SCAN+rVV10", "program": "our DFT code", "known_error": "In our tests on 74 crystals, 83 quadrupole couplings of various elements lay typically 10% from the measured ones, and within 25% four times in five, though small ones can be far off."}, "notes": ["The gradients are for atoms at rest. Vzz is the tensor's principal value of largest size. A coupling is the size of eQVzz/h, for the isotope's tabulated quadrupole moment Q (Stone, IAEA, INDC(NDS)-0833, 2021, and for Bi arXiv:2503.19488). A site's number counts its element's sites in the structure's order. The gradients are calculated with harder PAW data than usual, which can change the gradients at elements other than Bi by about a tenth.", "Spin–orbit coupling is left out, which can move the gradients at and beside In and Bi. In our tests it moved some heavy elements' by next to nothing, and Bi's in Bi₂Se₃ by over half."], "caution": "Some of these results are doubtful; see the notes after them.", "values": {"sites": {"Ba": {"Vzz_1e21_V_per_m2": -1.53, "asymmetry": 0.74, "isotope": "137Ba", "quadrupole_coupling_size_MHz": 8.72, "highest_NQR_line_MHz": 4.74}, "Pd1": {"Vzz_1e21_V_per_m2": 2.53, "asymmetry": 0.0, "isotope": "105Pd", "quadrupole_coupling_size_MHz": 40.4, "highest_NQR_line_MHz": 12.1}, "Pd2": {"Vzz_1e21_V_per_m2": 2.01, "asymmetry": 0.0, "isotope": "105Pd", "quadrupole_coupling_size_MHz": 32.1, "highest_NQR_line_MHz": 9.64}, "Pd3": {"Vzz_1e21_V_per_m2": 3.67, "asymmetry": 0.21, "isotope": "105Pd", "quadrupole_coupling_size_MHz": 58.5, "highest_NQR_line_MHz": 17.4}, "In": {"Vzz_1e21_V_per_m2": -3.36, "asymmetry": 0.0, "isotope": "115In", "quadrupole_coupling_size_MHz": 62.6, "highest_NQR_line_MHz": 10.4}, "Bi1": {"Vzz_1e21_V_per_m2": -33.9, "asymmetry": 0.0, "Vzz_axis": "along c", "isotope": "209Bi", "quadrupole_coupling_size_MHz": 346, "highest_NQR_line_MHz": 57.6}, "Bi2": {"Vzz_1e21_V_per_m2": 12.0, "asymmetry": 0.64, "Vzz_axis": "along c (towards a neighbouring Pd)", "isotope": "209Bi", "quadrupole_coupling_size_MHz": 122, "highest_NQR_line_MHz": 19.7}}}, "structure": {"cell": {"a": 4.824, "c": 10.955}, "sites": [["Ba", "2g", 0, 0.5, 0.2423], ["Pd", "1a", 0, 0, 0], ["Pd", "1b", 0.5, 0.5, 0], ["Pd", "2g", 0, 0.5, 0.6243], ["In", "1c", 0.5, 0.5, 0.5], ["Bi", "1d", 0, 0, 0.5], ["Bi", "2g", 0, 0.5, 0.8756]], "relaxed_in": "r²SCAN+rVV10", "starting_structure": "a calculated one from the Alexandria database"}, "ground_state": {"method": "r²SCAN+rVV10", "program": "our DFT code", "energy_above_hull_meV_per_atom": 47, "magnetic_order": "none"}, "notes_on_the_results": {"notes": ["By Löwdin's projections, Bi1's p orbital along the axis of Vzz holds 1.22 electrons, and the two across it 1.04 each on average; Bi2's p orbital along the axis of Vzz holds 1.10 electrons, and the two across it 1.16 each on average. These counts move charge from anions to cations, so they compare only between sites with like neighbours, and to about 0.03 electron. In our tests an imbalance of under 0.2 electron followed the gradient poorly.", "The gradient at Pd1, Pd2 and Pd3 is what is left of large parts that cancel. In our repeats of gradients over 0.3 × 10²¹ V/m² that passed our other checks, our DFT code's and VASP's sizes differed by over a quarter at 3 of 36 sites of Pd and 12 of 55 of Pt.", "At Ba, Pd1, Pd2, Pd3 and In, a coarser mesh of k-points may change the gradient by up to a quarter, or by 0.04 × 10²¹ V/m² where it is small."]}, "run_times": {"this_property": ["Our DFT code, r²SCAN+rVV10 single point with electric field gradients, 2 runs (10 atoms, 800 eV cutoff): 59 s (726 k-points) and 1.9 min (1,568 k-points) on 16 vCPUs (AMD EPYC).", "Our DFT code, r²SCAN+rVV10 single point (10 atoms, 384 k-points): 61 s on 4 vCPUs (AMD EPYC).", "Together these used 49 vCPU-minutes."]}}